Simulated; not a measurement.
{"material": "amorphous SiO₂/largely crystalline HfO₂ with an oxide layer of 75% P and 25% Nd", "family": "dipole layers between amorphous silica and largely crystalline hafnia", "design": {"dopant": "P", "codopant": "Nd", "share": 25}, "added_cations_1e14_per_cm2": {"Nd": 1.81, "P": 5.44}, "method": "Learned potentials made this structure. NEP89 quenched the two films, and PET-MAD relaxed them, and then, with every mass set to 25 u, melted the middle of the stack at 5000 K, held it at 3200 K for 4.5 ps, cooled it to 1400 K in 9 ps and then to 100 K, and relaxed it. r²SCAN in our DFT code at 500 eV (PAW, Γ point, dipole correction) then relaxed it for up to 12 steps, towards 0.12 eV/Å. Atoms tagged 0 stayed where the potentials put them, and those tagged 2 moved as one body. The undoped stacks' and crystalline oxides' values were calculated beforehand in our DFT code, with the same PAW files. A threshold shift is the vacuum step of a blank, which is the same stack with a layer of HfO₂, less this stack's. The learned potential is poor for open 4f shells, so it melted La in place of Nd, and only the DFT relaxation tells the two apart. There Nd is trivalent, with its 4f electrons held in the core, so their levels are left out of the gap. In trials with P alone, no chain of bonds joined the silica to the hafnia in 3 of 16 cells. The shift of such a cell is that of two separate faces with the oxide between them, and not of a bonded gate stack.", "check_against_measurements": "This method missed its check: for six elements, differences between mean shifts were 0.32 V off, where 0.25 was allowed and predicting no change gives 0.44. That supports a large change's direction, and not its size. The other quantities are unchecked. No measured shift was compared for Nd. No measured shift was compared for P.", "limits": "There is no silicon channel, gate metal or fixed charge, and the layer was put at the interface by hand. The potentials have no explicit long-range electrostatics. PET-MAD's energies favour large dipoles more than r²SCAN's do, so it probably exaggerates differences between layers. The slab's free faces can set its gap. The melt's height is fixed by an assumed volume for each oxide, which the added thickness mostly repeats.", "note": "This is one small glass. Its step scatters from glass to glass by 0.6 to 1.2 V, depending on the layer, so only the mean of many is a prediction. A state's shares are as our DFT code divides it among the atoms, and another division would give other shares.", "caution": "Some of these results are doubtful; see the notes after them.", "zero_of_the_shifts": "The blank only adds HfO₂ to HfO₂, which should shift nothing, yet its vacuum step lies 0.26 ± 0.05 V from that of the stack with no layer, for an unknown cause. So the zero of these shifts is unsure by about that much, and those from the blank were mostly more negative than the measured ones.", "threshold_shift_of_all_cells_V": {"mean": -0.706, "standard_error": 0.099, "cells": 126, "mean_from_the_stack_with_no_layer": -0.432}, "r2SCAN": {"vacuum_step_hafnia_less_silica_eV": -2.064, "slab_gap_eV": 3.993, "highest_filled_state_shares": {"O": 0.96, "Si": 0.0, "Hf": 0.01, "P": 0.02, "Nd": 0.01}, "lowest_empty_state_shares": {"O": 0.4, "Si": 0.0, "Hf": 0.6, "P": 0.0, "Nd": 0.0}, "threshold_shift_V": 0.065, "largest_force_left_eV_per_angstrom": 0.05, "dopants": {"Nd": {"effective_coordination_number": 5.78, "oxygen_bond_angstrom": 2.388, "share_of_its_oxygens_on_Si": 0.0, "share_of_its_oxygens_on_Hf": 0.33}, "P": {"effective_coordination_number": 3.89, "oxygen_bond_angstrom": 1.537, "share_of_its_oxygens_on_Si": 0.08, "share_of_its_oxygens_on_Hf": 0.54}}, "Si_O_Si_bridges": 47, "oxygens_on_one_Si": 2, "O_O_bonds": 0}, "HSE06_on_that_structure": {"vacuum_step_hafnia_less_silica_eV": -2.187, "slab_gap_eV": 5.08}, "structure_from_the_learned_potentials": {"cell_angstrom": [10.5, 10.5, 30.0], "elements": "O O O O Si O O Si O O O Si O O Si O O Si O O O O O O O O O O Si O Si O Si O O Si O Si O O O O Si O Si O O Si O O Si Si Si O O Si O O O O O Si Si O Si Si O Si Si Si O O O O O O O O O O O Hf Hf O Hf Hf O O O O O O O O O O O O O Hf O Hf O Hf O O O Hf O O O O Hf O O O O O Hf O Hf O Hf Hf Hf Hf Hf Hf Hf Hf O O O Hf Hf O O Hf O O O Hf O Hf O P O O Nd P O O O O O P O P O O O O O P P O O O Nd O", "tags": "10111101010011110011001101001001100010001001010101010111000000010100100111211111222121211122212122222212121112221111221211211111212212222222111211111111111111111111111111", "positions_angstrom": [[1.253, 1.923, 9.839], [8.316, 8.392, 5.349], [4.331, 4.528, 12.107], [1.254, 0.273, 11.91], [1.214, 1.833, 11.469], [8.642, 4.662, 12.091], [6.318, 6.711, 5.171], [3.851, 3.122, 12.767], [1.421, 1.264, 5.424], [5.988, 0.664, 10.423], [6.534, 1.057, 5.849], [5.37, 5.598, 5.862], [5.171, 8.644, 10.024], [4.23, 5.257, 9.596], [8.706, 8.713, 11.376], [10.347, 2.557, 11.969], [9.181, 1.003, 5.491], [1.27, 0.757, 8.721], [10.31, 8.585, 11.484], [7.739, 2.262, 11.544], [0.269, 9.429, 5.625], [5.67, 9.144, 5.657], [8.101, 7.363, 12.037], [3.177, 7.5, 8.836], [2.613, 5.385, 7.465], [6.478, 5.659, 10.945], [7.86, 4.992, 8.027], [8.038, 2.604, 7.207], [5.201, 4.704, 10.737], [3.978, 0.631, 5.625], [2.709, 4.539, 6.081], [9.003, 6.151, 9.976], [3.504, 8.551, 10.017], [3.137, 3.019, 6.378], [5.168, 0.045, 7.923], [8.206, 8.943, 8.249], [0.959, 9.845, 9.486], [0.126, 0.5, 6.008], [1.202, 4.577, 5.489], [2.591, 0.856, 7.794], [2.514, 2.574, 12.061], [9.595, 8.329, 7.671], [6.825, 8.054, 5.932], [3.979, 8.964, 15.061], [2.78, 1.459, 6.294], [5.692, 3.236, 10.268], [8.992, 4.563, 5.687], [8.035, 5.945, 11.29], [10.44, 6.802, 5.697], [5.12, 2.092, 12.532], [10.389, 5.257, 6.17], [1.117, 9.407, 11.049], [3.793, 6.082, 8.306], [1.625, 9.041, 15.818], [9.328, 3.603, 9.789], [6.166, 2.034, 11.253], [3.939, 5.173, 5.193], [8.042, 10.459, 7.684], [7.034, 8.044, 7.561], [0.086, 0.824, 7.62], [4.993, 6.322, 7.263], [9.786, 8.22, 6.055], [7.77, 4.099, 6.677], [8.19, 8.966, 9.857], [9.235, 4.966, 8.896], [5.073, 10.236, 9.503], [6.305, 4.276, 6.019], [5.329, 0.082, 6.3], [9.018, 3.245, 11.359], [7.97, 1.132, 6.572], [10.423, 5.112, 7.804], [3.47, 10.216, 9.837], [5.035, 3.544, 21.08], [10.112, 3.618, 21.242], [5.776, 7.062, 24.775], [7.448, 9.82, 17.632], [2.124, 3.614, 20.435], [4.295, 5.463, 19.293], [4.631, 10.494, 21.206], [1.782, 8.868, 19.004], [8.538, 1.811, 23.013], [1.818, 8.808, 24.402], [4.405, 0.059, 23.302], [1.98, 1.736, 18.617], [9.652, 3.561, 23.302], [5.765, 5.456, 20.733], [5.817, 5.306, 22.819], [1.866, 7.009, 20.704], [5.697, 3.595, 18.175], [6.697, 7.861, 19.004], [8.218, 7.057, 24.828], [2.966, 0.059, 24.826], [3.289, 5.309, 23.014], [7.181, 6.972, 21.091], [0.525, 7.061, 24.774], [9.995, 1.936, 19.169], [5.776, 3.558, 24.777], [0.568, 8.807, 22.817], [2.966, 3.558, 24.829], [1.818, 5.308, 24.401], [8.217, 0.058, 24.826], [7.07, 8.808, 24.403], [1.857, 0.144, 20.795], [1.818, 1.806, 24.402], [4.601, 7.085, 21.194], [0.566, 5.309, 22.815], [7.068, 10.412, 20.373], [0.623, 8.836, 20.646], [3.22, 7.568, 17.096], [3.289, 1.81, 23.013], [8.54, 8.808, 23.013], [8.538, 5.31, 23.012], [8.541, 6.881, 19.589], [9.44, 8.773, 19.404], [1.881, 5.427, 18.517], [2.393, 8.377, 11.191], [8.217, 3.56, 24.829], [5.816, 1.801, 22.82], [3.157, 7.211, 19.096], [0.566, 1.8, 22.818], [3.664, 3.553, 18.833], [4.414, 1.662, 19.281], [7.069, 1.807, 24.404], [5.862, 8.751, 20.736], [3.166, 10.48, 19.229], [0.83, 5.218, 20.717], [0.8, 1.949, 20.672], [0.499, 1.929, 17.31], [4.403, 3.56, 23.306], [5.822, 1.608, 20.711], [2.966, 7.058, 24.827], [5.817, 8.806, 22.819], [9.844, 0.154, 21.058], [9.655, 0.06, 23.3], [7.069, 5.308, 24.404], [3.289, 8.809, 23.012], [0.526, 3.561, 24.771], [4.404, 7.061, 23.303], [5.776, 0.06, 24.775], [0.525, 0.059, 24.774], [9.924, 0.258, 17.362], [8.785, 0.27, 19.2], [9.891, 6.956, 21.151], [9.655, 7.059, 23.3], [7.358, 0.888, 14.121], [7.062, 8.308, 17.551], [7.371, 4.889, 19.452], [0.333, 6.49, 16.746], [9.953, 8.758, 16.017], [3.062, 8.875, 16.267], [1.863, 1.972, 15.734], [5.972, 8.116, 16.573], [3.444, 10.082, 17.208], [9.792, 10.469, 14.249], [0.375, 3.969, 17.155], [0.533, 5.377, 17.7], [4.38, 8.83, 19.348], [3.26, 2.623, 15.682], [8.157, 3.457, 17.416], [10.067, 5.523, 18.984], [8.319, 7.411, 17.403], [8.218, 9.959, 12.292], [3.43, 3.419, 14.327], [7.185, 3.561, 18.512], [8.346, 10.268, 13.851], [3.31, 3.632, 16.851], [7.356, 2.307, 19.505], [7.845, 9.033, 14.653], [5.772, 10.321, 15.542], [4.414, 1.675, 15.731]]}, "structure_after_r2SCAN": {"cell_angstrom": [10.5, 10.5, 30.0], "elements": "O O O O Si O O Si O O O Si O O Si O O Si O O O O O O O O O O Si O Si O Si O O Si O Si O O O O Si O Si O O Si O O Si Si Si O O Si O O O O O Si Si O Si Si O Si Si Si O O O O O O O O O O O Hf Hf O Hf Hf O O O O O O O O O O O O O Hf O Hf O Hf O O O Hf O O O O Hf O O O O O Hf O Hf O Hf Hf Hf Hf Hf Hf Hf Hf O O O Hf Hf O O Hf O O O Hf O Hf O P O O Nd P O O O O O P O P O O O O O P P O O O Nd O", "tags": "10111101010011110011001101001001100010001001010101010111000000010100100111211111222121211122212122222212121112221111221211211111212212222222111211111111111111111111111111", "positions_angstrom": [[1.254, 1.929, 9.829], [8.316, 8.392, 5.349], [4.425, 4.506, 12.063], [1.289, 0.294, 11.899], [1.265, 1.854, 11.457], [8.67, 4.683, 12.085], [6.318, 6.711, 5.171], [3.957, 3.087, 12.688], [1.421, 1.264, 5.424], [6.097, 0.68, 10.346], [6.534, 1.057, 5.849], [5.37, 5.598, 5.862], [5.22, 8.658, 10.023], [4.259, 5.234, 9.573], [8.773, 8.718, 11.361], [10.424, 2.614, 11.98], [9.181, 1.003, 5.491], [1.27, 0.757, 8.721], [10.376, 8.565, 11.456], [7.83, 2.249, 11.543], [0.269, 9.429, 5.625], [5.67, 9.144, 5.657], [8.152, 7.381, 12.031], [3.208, 7.504, 8.862], [2.613, 5.385, 7.465], [6.516, 5.712, 10.912], [7.86, 4.992, 8.027], [8.038, 2.604, 7.207], [5.275, 4.717, 10.69], [3.978, 0.631, 5.625], [2.709, 4.539, 6.081], [9.03, 6.165, 9.962], [3.556, 8.573, 10.026], [3.137, 3.019, 6.378], [5.168, 0.045, 7.923], [8.206, 8.943, 8.249], [1.009, 9.841, 9.485], [0.126, 0.5, 6.008], [1.202, 4.577, 5.489], [2.591, 0.856, 7.794], [2.596, 2.576, 12.004], [9.595, 8.329, 7.671], [6.825, 8.054, 5.932], [4.196, 8.855, 14.84], [2.78, 1.459, 6.294], [5.826, 3.27, 10.215], [8.992, 4.563, 5.687], [8.07, 5.966, 11.279], [10.44, 6.802, 5.697], [5.208, 2.055, 12.437], [10.389, 5.257, 6.17], [1.175, 9.417, 11.051], [3.793, 6.082, 8.306], [1.849, 8.978, 15.675], [9.351, 3.613, 9.791], [6.272, 2.044, 11.182], [3.939, 5.173, 5.193], [8.042, 10.459, 7.684], [7.034, 8.044, 7.561], [0.086, 0.824, 7.62], [4.993, 6.322, 7.263], [9.786, 8.22, 6.055], [7.77, 4.099, 6.677], [8.222, 8.983, 9.86], [9.235, 4.966, 8.896], [5.122, 10.244, 9.5], [6.305, 4.276, 6.019], [5.329, 0.082, 6.3], [9.078, 3.269, 11.365], [7.97, 1.132, 6.572], [10.423, 5.112, 7.804], [3.526, 10.244, 9.86], [5.336, 3.399, 20.898], [10.446, 3.47, 21.068], [6.13, 6.912, 24.604], [7.663, 9.701, 17.485], [2.432, 3.473, 20.246], [4.586, 5.344, 19.128], [4.952, 10.341, 21.041], [2.058, 8.728, 18.811], [8.892, 1.66, 22.842], [2.172, 8.657, 24.23], [4.758, -0.091, 23.131], [2.223, 1.545, 18.476], [10.006, 3.41, 23.131], [6.072, 5.322, 20.555], [6.17, 5.155, 22.648], [2.182, 6.866, 20.509], [6.003, 3.466, 18.035], [6.976, 7.703, 18.835], [8.572, 6.906, 24.656], [3.32, -0.092, 24.655], [3.643, 5.159, 22.843], [7.5, 6.832, 20.917], [0.879, 6.91, 24.602], [10.269, 1.789, 19.008], [6.13, 3.408, 24.606], [0.922, 8.656, 22.645], [3.32, 3.408, 24.658], [2.172, 5.158, 24.23], [8.571, -0.092, 24.654], [7.424, 8.657, 24.232], [2.173, -0.026, 20.638], [2.172, 1.656, 24.23], [4.937, 6.938, 21.055], [0.92, 5.159, 22.644], [7.364, 10.266, 20.208], [0.938, 8.68, 20.468], [3.447, 7.438, 16.859], [3.643, 1.66, 22.842], [8.894, 8.658, 22.841], [8.892, 5.159, 22.84], [8.84, 6.751, 19.41], [9.74, 8.629, 19.241], [2.137, 5.317, 18.32], [2.461, 8.407, 11.212], [8.571, 3.41, 24.658], [6.17, 1.65, 22.648], [3.419, 7.062, 18.84], [0.92, 1.649, 22.646], [3.992, 3.41, 18.709], [4.714, 1.499, 19.108], [7.423, 1.656, 24.232], [6.152, 8.601, 20.559], [3.45, 10.33, 19.046], [1.135, 5.082, 20.526], [1.108, 1.79, 20.482], [0.743, 1.774, 17.146], [4.757, 3.409, 23.134], [6.125, 1.455, 20.532], [3.32, 6.908, 24.656], [6.171, 8.656, 22.648], [10.162, 0.008, 20.892], [10.008, -0.091, 23.129], [7.423, 5.158, 24.232], [3.643, 8.658, 22.841], [0.88, 3.41, 24.6], [4.758, 6.91, 23.132], [6.13, -0.091, 24.604], [0.879, -0.092, 24.602], [10.174, 0.087, 17.215], [9.07, 0.123, 19.049], [10.205, 6.799, 20.973], [10.008, 6.909, 23.129], [7.554, 0.842, 14.189], [7.313, 8.181, 17.383], [7.679, 4.752, 19.288], [0.558, 6.356, 16.56], [10.18, 8.65, 15.886], [3.294, 8.764, 16.054], [2.155, 1.776, 15.636], [6.202, 7.968, 16.436], [3.765, 9.926, 17.023], [9.994, 10.415, 14.222], [0.664, 3.823, 16.982], [0.787, 5.241, 17.506], [4.648, 8.659, 19.185], [3.53, 2.47, 15.572], [8.461, 3.326, 17.252], [10.334, 5.373, 18.799], [8.591, 7.32, 17.213], [8.352, 9.981, 12.292], [3.601, 3.334, 14.264], [7.494, 3.425, 18.35], [8.539, 10.242, 13.853], [3.576, 3.457, 16.76], [7.657, 2.166, 19.341], [8.064, 8.968, 14.618], [5.974, 10.142, 15.452], [4.713, 1.56, 15.567]]}, "notes_on_the_results": {"known_limit": "Where our DFT code holds a lanthanide's 4f shell in the core, it uses pslibrary's PAW files with an added f projector. That projector was set by agreement with VASP, so a repeat in VASP isn't wholly independent. "}, "run_times": ["melt and quench of 2 cells with the learned potential PET-MAD, 64 runs (170 atoms): 2,519 to 5,143 s each on 4 vCPUs (AMD EPYC, Intel Xeon).", "r²SCAN relaxation in our DFT code, 127 runs (170 atoms): 147 to 1,183 s each on 16 vCPUs (AMD EPYC, Intel Xeon).", "HSE06 single point in our DFT code, 4 runs (170 atoms): 701 to 963 s each on 16 vCPUs (Intel Xeon).", "r²SCAN relaxation in our DFT code (170 atoms): 905 s on 16 vCPUs (Intel Xeon)."]}